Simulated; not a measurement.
{"formula": "Li2CuRuF8", "space_group": "Cmmm", "property": "electric field gradients and quadrupole couplings", "method": {"name": "r²SCAN+U (U = 3 eV on Cu)", "program": "dft", "known_error": "In our tests on 74 crystals, none a known magnet or with a U, 83 quadrupole couplings lay typically 10% from the measured ones, but small ones can be far off, and in four salts with nearly degenerate d orbitals Fe's Mössbauer splittings were mostly 1.6 to 3 times too large."}, "notes": ["The gradients are for atoms at rest. Vzz is the tensor's principal value of largest size. A coupling is the size of eQVzz/h, for the isotope's tabulated quadrupole moment Q (Stone, IAEA, INDC(NDS)-0833, 2021). A site's number counts its element's sites in the structure's order.", "The gradients are those of the magnetic state, whose order, uneven filling of the orbitals or slight distortion can give a site a gradient or an asymmetry that the structure's symmetry forbids. Where it makes a site's atoms differ, the largest is given. An NQR line leaves out the hyperfine field of that order, which would split it.", "The remaining notes are on the crystal's structure and ground state.", "r²SCAN+U can choose the wrong magnetic order, or give one to a crystal that really has none.", "Where Cu is beyond divalent, the gap and the moments can be false: r²SCAN with a U gave both to LaCuO₃, whose films are paramagnetic metals (Wang et al., arXiv:2504.07369, 2025)."], "caution": "The crystal's structure or ground state is in some doubt; see the notes after the results.", "structure": {"cell": {"a": 6.335, "b": 6.544, "c": 6.39}, "sites": [["Li", "4k", 0, 0, 0.2223], ["Cu", "2b", 0.5, 0, 0], ["Ru", "2c", 0.5, 0, 0.5], ["F", "4g", 0.2074, 0, 0], ["F", "4h", 0.2042, 0, 0.5], ["F", "8n", 0, 0.3045, 0.2699]], "relaxed_in": "r²SCAN+U (U = 3 eV on Cu)", "starting_structure": "a calculated one from the Alexandria database"}, "values": {"sites": {"Li": {"Vzz_1e21_V_per_m2": 0.023, "asymmetry": 0.37, "isotope": "7Li", "quadrupole_coupling_size_MHz": 0.022, "highest_NQR_line_MHz": 0.011}, "Cu": {"Vzz_1e21_V_per_m2": 20.7, "asymmetry": 0.25, "Vzz_axis": "along a (towards a neighbouring F)", "isotope": "63Cu", "quadrupole_coupling_size_MHz": 110, "highest_NQR_line_MHz": 55.6}, "Ru": {"Vzz_1e21_V_per_m2": 17.0, "asymmetry": 0.18, "isotope": "101Ru", "quadrupole_coupling_size_MHz": 189, "highest_NQR_line_MHz": 56.2}, "F1": {"Vzz_1e21_V_per_m2": 9.9, "asymmetry": 0.29}, "F2": {"Vzz_1e21_V_per_m2": 11.9, "asymmetry": 0.18}, "F3": {"Vzz_1e21_V_per_m2": 12.9, "asymmetry": 0.24}}}, "ground_state": {"method": "r²SCAN+U", "program": "dft", "energy_above_hull_meV_per_atom": 19, "magnetic_order": "antiferromagnetic", "kind_of_order_is_decided_in_this_method": false}, "notes_on_the_results": {"notes": ["By Löwdin's projections, Cu's d orbitals hold 9.17 electrons, and dxy + dx²−y² − (dxz + dyz)/2 − dz² is +0.77, with z along the axis of Vzz. These counts move charge from anions to cations, so they compare only between sites with like neighbours, and to about 0.03 electron. A positive imbalance makes Vzz more positive, but uneven p orbitals, which aren't counted, often outweigh it.", "The remaining notes are on the crystal's structure and ground state.", "The magnetic order is undecided, since the lowest states are too close to rank with confidence.", "The gap depends on the order: in r²SCAN+U and on the same k-points, another state, with a net moment of 3.0 μB per formula unit, has a gap that is 0.05 eV narrower.", "The electrons with a U may settle in several states, and this is the lowest that a search found in this cell.", "The crystal has moments on Ru, which has no U, and in our tests on such compounds the gap in r²SCAN+U was typically a third of HSE06's.", "The ground state leaves out spin–orbit coupling, which is strong on Ru, and can change or remove the moments, and with them the order and any gap."]}, "run_times": {"this_property": ["r²SCAN+U single point with electric field gradients (24 atoms, 144 k-points, spin-polarised): 34 s on 16 vCPUs (Intel Xeon).", "r²SCAN+U single point (24 atoms, 144 k-points, spin-polarised): 13 s on 16 vCPUs (AMD EPYC).", "Together these used 13 vCPU-minutes."]}}